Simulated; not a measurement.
{"formula": "SrBi2Ta2O9", "space_group": "Cmc2_1", "property": "piezoelectric response", "method": {"name": "r²SCAN+rVV10, from the Berry phases and stresses of strained cells, the Born charges and the vibrations at Γ, at 0 K, with the response to a field in r²SCAN", "program": "dft", "known_error": "In our tests of r²SCAN on three crystals like wurtzite, d₃₃ was 2 to 20% from the measured one, and a soft crystal's coefficients, or those whose electrons' and atoms' parts largely cancel, can be much further off."}, "notes": ["The coefficients are the independent ones of one domain, in Voigt's notation, with x along a and y in the plane of a and b. e is for a held strain, and d for a free crystal. Both change sign in the inverted crystal.", "The values leave out spin–orbit coupling.", "The remaining notes are on the crystal's structure and ground state.", "A crystal with this formula and space group has been made, but this one began from another, predicted structure, and needn't have the same arrangement of atoms.", "Without spin–orbit coupling, a wide gap in r²SCAN+rVV10 of an oxide of Bi is typically within about 10% of the measured edge of absorption.", "With spin–orbit coupling a gap in r²SCAN+rVV10 is usually too narrow, so it needn't be nearer the real one than the gap without."], "caution": "Some of these results are doubtful; see the notes after them.", "structure": {"cell": {"a": 30.001, "b": 5.529, "c": 5.512}, "sites": [["Sr", "4a", 0, 0.2452, 0], ["Bi", "8b", 0.1978, 0.2712, 0.4362], ["Ta", "8b", 0.0691, 0.2536, 0.4998], ["O", "4a", 0, 0.2088, 0.4981], ["O", "8b", 0.0556, 0.499, 0.7497], ["O", "8b", 0.0685, 0.0012, 0.2477], ["O", "8b", 0.131, 0.3241, 0.4983], ["O", "8b", 0.2154, 0.39, 0.7851]], "relaxed_in": "r²SCAN+rVV10", "starting_structure": "a calculated one from the Alexandria database"}, "values": {"largest_longitudinal_e_C_per_m2": 0.87, "largest_longitudinal_d_pC_per_N": 19.2, "largest_shear_d_pC_per_N": 46.9, "size_of_hydrostatic_d_pC_per_N": 4.5, "largest_longitudinal_g_mV_m_per_N": 66.7, "largest_thickness_coupling_k2_percent": 3.2, "largest_shear_thickness_coupling_k2_percent": 16.9, "largest_clamped_film_e31f_C_per_m2": 1.25, "largest_harvesting_figure_GPa": 6.7, "e_C_per_m2": {"e15": 0.83, "e24": 0.17, "e31": 0.14, "e32": 0.23, "e33": 0.67}, "d_pC_per_N": {"d15": 46.9, "d24": 1.9, "d31": 0.9, "d32": -0.3, "d33": 4.0}, "elastic_constants_GPa": {"C11": 104, "C12": 1.2, "C13": 11.8, "C22": 177, "C23": 73.4, "C33": 173, "C44": 88.1, "C55": 17.6, "C66": 6.4}}, "ground_state": {"method": "r²SCAN+rVV10", "program": "dft", "energy_above_hull_meV_per_atom": 120, "magnetic_order": "none"}, "notes_on_the_results": {"notes": ["The longitudinal e is largest in size along (x, y, z) = (0.68, 0.00, 0.73), at +0.87 C/m². Of that, −0.16 comes from the electrons with the atoms held, and +1.03 from the atoms' shifts.", "A plate's most nearly longitudinal thickness vibration has a coupling k² of up to 3.2%, with the plate's normal along (x, y, z) = (0.79, 0.00, 0.61). Along it, the static permittivity with the cell held is 30.9, and the stiffness against stretching is 87 GPa. A shear thickness vibration's k² is up to 16.9%, with the normal along a. Its motion is along (x, y, z) = (0.00, 0.00, 1.00), with an e of 0.83 C/m² in size and a stiffness at zero field of 17.6 GPa. The static permittivity along that normal is 21.5.", "In a film that its substrate holds in the plane, the transverse coefficient e₃₁,f, which is the charge on its faces for a stretch in the plane, is up to 1.25 C/m² in size, with the film's normal along (x, y, z) = (0.94, 0.00, 0.33). With that normal, e₃₁,f is −1.25 C/m² for a stretch along (x, y, z) = (−0.33, 0.00, 0.94), against −0.49 for one across that. Of the −1.25, +0.04 comes from the electrons with the atoms held, and −1.29 from the atoms' shifts. The harvesting figure e₃₁,f²/ε is up to 6.7 GPa, with the normal along (x, y, z) = (0.95, 0.00, 0.31), where the film's relative permittivity is 26.3.", "In size, the largest longitudinal d is 19.2 pC/N, along (x, y, z) = (0.80, 0.00, 0.60). The largest voltage coefficient g of a plate with electrodes on its faces, which is d over the free crystal's permittivity, both along its normal, is 66.7 mV m/N, along (x, y, z) = (0.86, 0.00, 0.52). The largest shear coefficient of any cut is 46.9 pC/N in size, with the field along a, and the shear in a plane that contains the field. The hydrostatic coefficient, which is the polarisation that an equal pressure on all sides gives, is 4.5 pC/N in size. For a field along the polar axis, in whichever sense gives the larger result, the least of the three principal strain coefficients is −0.4 pC/N. That is no further from zero than its error of 0.8 pC/N, so its sign isn't settled.", "The lowest vibration at Γ, at 6 cm⁻¹, is too near zero to tell whether the crystal would distort.", "The remaining notes are on the crystal's structure and ground state.", "The crystal lies 120 meV per atom above another structure of this formula, a measured one (COD 1525918) in space group Cmc2_1 too but with its atoms arranged differently."]}, "run_times": {"this_property": ["r²SCAN+rVV10 finite-difference Γ-point phonons with their ground state (28 atoms, 30 k-points): 12 min on 16 vCPUs (Intel Xeon).", "r²SCAN DFPT permittivity and Born charges with their ground state (28 atoms, 30 k-points, further k-points of its own for the field's response): 61 s on 16 vCPUs (Intel Xeon).", "r²SCAN+rVV10 single point with Berry-phase polarisation, 7 runs (28 atoms, 5×5×5 k-mesh): 18 to 51 s each on 16 vCPUs, summing to 4.5 min.", "Together these used 4.7 vCPU-hours."]}}